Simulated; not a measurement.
{"formula": "NiCu3", "space_group": "Pmmm", "property": "surface energy and work function", "of": {"face": "(0 0 1)", "terminations": ["Cu, with Ni at 1.24 Å beneath it as cut", "Cu, with Cu at 1.28 Å and Ni at 2.52 Å beneath it as cut"]}, "method": {"name": "r²SCAN on a slab", "program": "dft", "known_error": "In our r²SCAN tests, work functions were 0.2 eV too low on average and up to 0.7 (37 faces of 16 crystals), and five elements' mean surface energies within 21% of measurement; compounds' are untested."}, "notes": ["The slab has no spin, so any moment that Ni would take up at the face is left out.", "The surface stress is rough: in our test on one face of a metal, it went from 0.8 to 1.9 N/m with the mesh and the thickness.", "The cut breaks 56.5 Cu–Cu (2.51 to 2.55 Å) and 11.3 Ni–Cu (2.52 Å) bonds per nm², for the two new faces together.", "The slab's two sides differ, so its energy and stress are their means, and any pair of numbers is in the order of the terminations.", "The slab is bare and stoichiometric. A learned potential (PET-OMat) chose its cut and starting positions, from which r²SCAN relaxed it, with its middle held. A reconstruction may have been missed, and no other thickness was tried."], "values": {"mean_surface_energy_J_per_m2": 1.93, "work_function_eV": [4.66, 4.1], "mean_tensile_surface_stress_averaged_over_directions_N_per_m": 1.5, "outer_atoms_move_out_from_slab_middle_A": [{"Cu": -0.06}, {"Cu": -0.11}]}, "structure": {"cell": {"a": 2.513, "b": 3.518, "c": 5.034}, "sites": [["Ni", "1a", 0, 0, 0], ["Cu", "1c", 0, 0, 0.5], ["Cu", "2t", 0.5, 0.5, 0.2463]], "relaxed_in": "r²SCAN", "starting_structure": "a calculated one from the Alexandria database", "slab": {"atoms": 12, "thickness_A": 15.1, "surface_cell": {"a": 2.51, "b": 3.52, "gamma": 90.0}}}, "ground_state": {"method": "r²SCAN", "program": "dft", "energy_above_hull_meV_per_atom": 29, "magnetic_order": "none"}, "notes_on_the_results": {"notes": ["Another cut of this face gives 1.92 J/m²."]}, "run_times": {"this_property": ["The learned potential PET-OMat, first guess at the structure, which DFT may not use (4 atoms): 13 s on 4 vCPUs (AMD EPYC).", "The learned potential PET-OMat, screening and relaxations of candidate slabs, 4 runs (at most 112 atoms): from 18 s (1 face) to 2.3 min (12 faces) on 16 vCPUs, summing to 3.7 min.", "r²SCAN relaxation in a fixed cell, 4 runs (cell with vacuum, 4 steps): from 12 s (12 atoms, 165 k-points) to 28 s (28 atoms, 75 k-points) on 16 vCPUs (AMD EPYC), summing to 87 s.", "r²SCAN single point, 4 runs: from 11 s (8 atoms, 2,288 k-points) to 35 s (28 atoms, 154 k-points, cell with vacuum) on 16 vCPUs (AMD EPYC), summing to 1.7 min.", "r²SCAN single point, 4 runs: from 20 s (4 atoms, 4,576 k-points) to 70 s (12 atoms, 352 k-points, cell with vacuum) on 4 vCPUs (AMD EPYC), summing to 2.7 min.", "Together these used 2.0 vCPU-hours.", "These runs were for 4 cuts of its faces together."]}}